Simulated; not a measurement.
{"formula": "Mg3HgS4", "space_group": "Pmn2_1", "property": "point defect", "of": {"defect": "interstitial S"}, "method": {"name": "r²SCAN supercell at one k-point, searched from several starting structures in PBEsol, corrected for its size, and set against HSE06's band edges", "program": "VASP 6.6.1, with our DFT code for the band edges and the permittivity, and pydefect 0.10.1 for the correction", "known_error": "This sort of defect wasn't checked systematically, but donors' levels deeper than 0.1 eV were 0.4 eV from measured ones on average, and anion vacancies' 0.6 eV; formation energies were 0.5 eV off for Schottky and Frenkel pairs, nearly all in halides, and a like calculation of neutral oxygen vacancies was 0.8 eV off."}, "notes": ["Charges from +4 to −2 were calculated, in a supercell of 48 atoms whose images lie 9.6 Å apart. There, at one mean-value k-point, away from Γ, VASP relaxed 23 defect structures with PBEsol, and then, with r²SCAN, the best at each charge that the defect held. A relaxation stops, often at its first step in the second functional, once it is predicted to gain under 4 meV more in the first or 8 meV in the second, and that gain is counted. One that runs out of steps may have up to 50 meV left. The size correction (after Kumagai and Oba) uses a static permittivity of 8.0 to 8.7 by axis.", "The remaining notes are on the crystal's structure and ground state.", "The gap in r²SCAN is typically 20 to 30% too narrow, by our tests."], "values": {"host_band_gap_eV": 3.22, "stable_charges": [4, 2, 0, -2], "further_charges_may_be_stable": true, "transition_levels": [{"charges": "+4/+2", "above_valence_band_eV": 0.04, "below_conduction_band_eV": 3.19}, {"charges": "+2/0", "above_valence_band_eV": 0.83, "below_conduction_band_eV": 2.39}, {"charges": "0/-2", "above_valence_band_eV": 2.82, "below_conduction_band_eV": 0.4}], "formation_energy_with_fermi_level_at_valence_band_top_eV": {"+4": -0.44, "+3": -0.09, "+2": -0.37, "+1": 0.48, "0": 1.29, "-1": 4.61, "-2": 6.93}, "formation_energy_with_fermi_level_in_mid_gap_eV": 1.29, "growth_for_these_energies": {"favours_the_defect": "most", "chemical_potentials_from_elements_at_0_K_eV": {"S": 0.0}, "in_equilibrium_with": ["the phases into which the crystal would decompose, in its place", "elemental S"]}, "opposite_growth": {"chemical_potentials_from_elements_at_0_K_eV": {"S": -0.48}, "in_equilibrium_with": ["the phases into which the crystal would decompose, in its place", "elemental Hg", "solid HgS from the Materials Project"], "adds_to_formation_energy_eV": 0.48}, "capture_of_a_carrier": {"charge_before": -2, "captures": "hole", "zero_phonon_line_eV": 2.33, "relaxation_energy_eV": 0.64, "mean_phonon_energy_meV": 22, "huang_rhys_factor": 28.6, "classical_barrier_to_nonradiative_capture_eV": 1.1, "emission_peak_if_radiative_eV": 1.68, "emission_width_at_300_K_eV": 0.44}}, "structure": {"cell": {"a": 8.114, "b": 7.025, "c": 6.585}, "sites": [["Mg", "2a", 0, 0.1684, 0], ["Mg", "4b", 0.2501, 0.6662, 0.0005], ["Hg", "2a", 0, 0.8333, 0.4975], ["S", "2a", 0, 0.1791, 0.6277], ["S", "2a", 0, 0.8351, 0.1064], ["S", "4b", 0.2413, 0.3389, 0.1282]], "relaxed_in": "r²SCAN", "starting_structure": "a calculated one from the Alexandria database"}, "ground_state": {"method": "r²SCAN", "program": "our DFT code", "energy_above_hull_meV_per_atom": 29, "magnetic_order": "none"}, "notes_on_the_results": {"notes": ["Aligned by the mean electrostatic potential, HSE06's valence-band top lies 0.41 eV below r²SCAN's, and its conduction-band bottom 0.14 eV above r²SCAN's, whose gap is 2.67 eV with the supercell's settings. These values leave out spin–orbit coupling, which hardly changes the ground state's gap. Unless it is said below, a deep level stays put while those edges move, so its depth changes by that edge's shift.", "The level (+4/+2) takes more than one electron at once (negative U), and there the charge +3 lies 0.31 eV higher. The level (+2/0) takes more than one electron at once, but there the charge +1 lies 0.02 eV higher, so near that a negative U isn't shown. The level (0/−2) takes more than one electron at once (negative U), and there the charge −1 lies 0.49 eV higher.", "At a charge of −2, it has 1 Hg at 2.39 Å and 4 Mg at 2.58 to 2.66 Å, and one S atom has moved 0.9 Å away from it. At a charge of 0, it has 1 S at 2.12 Å, 2 Mg at 2.56 Å and 1 Hg at 2.56 Å, and one S atom has moved 1.1 Å away from it. At a charge of +2, it has 2 S at 2.06 to 2.12 Å, and one Mg atom has moved 1.1 Å away from it. At a charge of +4, it has 3 S at 2.06 to 2.11 Å, and one Mg atom has moved 2.4 Å away from it.", "These energies put the crystal 29 meV per atom above its competing phases of other formulas, which is within the functional's error, so it is taken as level with them, which narrows the chemical potentials' range or fixes them.", "At a charge of −2 the defect can capture a hole from the valence-band top, which frees 2.33 eV. The atoms then move, by 6.8 amu^½ Å in mass-weighted distance, and give 0.64 eV to phonons, so the emission peaks at 1.68 eV. Of that relaxation, 0.13 eV is the correction for the cell's size, mostly for the ions' polarisation beyond it. The motion and its forces are only those within the cell. By the forces that set off that motion, the phonons' mean energy is 22 meV, and so the Huang–Rhys factor is 29. That makes the band 0.28 eV wide at half its height in the cold, and 0.44 eV at 300 K. The two states' parabolas cross 1.1 eV up, which is the classical barrier to capture without light. Any error in HSE06's gap passes into these energies. This capture is at the level (−1/−2), 2.33 eV above the valence-band top and 0.90 eV below the conduction-band bottom. That isn't among the levels above, since the state at a charge of −1 misses being stable by 0.49 eV where it comes nearest. In that state, with one unpaired electron and 86% of the atoms' spin on two S, it has 1 Hg at 2.41 Å, 4 Mg at 2.60 to 3.02 Å and 1 S at 2.70 Å, and one S atom has moved 0.9 Å away from it. Stiff modes rule the phonons' mean energy, so the Huang–Rhys factor is a lower bound. The hole is taken from its band's edge, though by this method it first traps itself in this crystal, by 0.28 eV, which would lower the zero-phonon line by as much. In our tests in GaN, this method's emission peaks were 0.15 to 0.9 eV too low.", "At a charge of +4 at least one starting structure didn't settle, or rearranged the whole cell, and is left out. That near the valence-band top, and at so high a charge, (+4/+2) may not lie in the gap at all, given the error of the correction for the cell's size. The search stops at a charge of +4, though the defect has more electrons to lose. So a level may be missing, and the formation energy too high where the Fermi level is low.", "With the Fermi level less than 0.18 eV above the valence-band top its energy is below zero, so it would form until it had pushed the Fermi level back.", "The size correction reaches 3.3 eV, so the energy at a charge of +4 and +3 is less sure. The level (+4/+2) lies inside r²SCAN's own valence band, and would leave the gap if it moved with that edge to HSE06's. By this method, the last hole at a charge of +4 is bound hardly more deeply, if at all, than one that traps itself in the perfect crystal, which gains 0.28 eV with its self-interaction avoided. So it may belong or pass to the host, and that charge may not be stable. Each charge's spin was chosen at a k-point that splits degenerate levels, and in PBEsol unless another came close there, so a higher one may be the true one. Only its likeliest places were calculated, so a lower one may have been missed. At a charge of +4 it has pushed one Mg so far that it may have taken that atom's site, and left that atom as the interstitial. The two may then cost less apart. Only the nearest neighbours are listed, so longer bonds may be left out. HSE06 often makes so wide a gap too narrow, by a few tenths of an eV or, in the widest, by over 2 eV, so levels may lie further from one edge or both than is given, and one just inside the true gap may be missed. The edges' error also passes into the formation energies of charged states, and of those with a shallow or localised carrier."]}, "run_times": {"this_property": ["Our DFT code, r²SCAN single point (16 atoms, 36 k-points): 15 s on 4 vCPUs (AMD EPYC).", "Our DFT code, HSE06 single point (16 atoms, 36 k-points): 96 s on 16 vCPUs (AMD EPYC).", "Our DFT code, r²SCAN single point with band energies (16 atoms, 54 k-points, bands at 4 k-points): 17 s on 4 vCPUs (AMD EPYC).", "Our DFT code, r²SCAN DFPT Γ-point phonons, permittivity and Born charges with their ground state (16 atoms, 48 k-points, further k-points of its own for the field's response): 66 s on 16 vCPUs (AMD EPYC).", "pydefect, finite-size charge corrections, 26 runs: 2 to 3 s each on 4 vCPUs, summing to 56 s.", "Its runs, timed or not, include those on the perfect crystal, and any on an element, but not those behind its hull of competing phases."]}}